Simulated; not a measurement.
{"fragment": "Ru(CO)4", "formula": "RuC4O4", "covered_by": "Si*, 14 in the cell, or 14.4 a nm²", "face": "CsCl-type RuSi(110)", "about": "Part of a network of reactions for the thermal atomic layer deposition of RuSi on itself. The slab was cut from the crystal at rev-vdW-DF2's lattice (a = 2.931 Å), and is 6.3 Å thick, with its lowest 50% of atoms held and Ru and Si outermost. In rev-vdW-DF2 it had the lowest surface energy of 8 endings of 5 low-index faces that aren't polar, each in its smallest cell, at chemical potentials midway between those of the film's equilibria with its two neighbouring solids. In rev-vdW-DF2's tests of this slab with Cl, CO and an adatom, a finer k-mesh than the energies' moved an energy of adsorption by up to 0.03 eV (1.5%), a wider cell (where the site was the same) by 0.02 eV (1.1%), and more held layers by 0.04 eV (2.2%), where the percentages are of those energies' mean size. The film is taken to be this form of the crystal, though it may grow in another, or be amorphous.", "method": "Plane-wave PAW DFT in our DFT code. rev-vdW-DF2 made the structures and vibrations, from starts that learned potentials proposed, and r²SCAN+rVV10, optB88-vdW and RPBE are single points on those structures. optB88-vdW is close kin to rev-vdW-DF2, so their agreement shows little. RPBE has no dispersion, so it binds large fragments too weakly, to the slab and to each other. A star marks what is adsorbed. Energies are electronic, with no zero-point energy unless they say so. PET-MAD ran with D3 dispersion. The slab is Ru32Si32, with its lowest 32 atoms held, in a cell of 0.97 nm² by 25 Å, with a dipole correction. Its k-mesh is 2×2 shifted for structures and 3×3 for energies, which are extrapolated from a Gaussian smearing of 0.2 eV. Each energy had a search for lower electronic states. rev-vdW-DF2's also tested for a magnet, and the other methods have spin only where it found one. In a bond or a structure the slab's atoms are marked (s) and the layer's (l), and z is from the slab's highest atom under the layer alone. Atoms count as bonded within 1.22 times the sum of their covalent radii plus 0.1 Å, and hollows of different stacking aren't told apart. Wavenumbers are with the slab held still, so by the reduced mass the stretch of a bond to one of its atoms is too low, by up to about half where that atom is much the lighter. The layer is held still too, so the stretch of a heavy atom's bond to one of its light atoms can be several times too low. The layer serves as the surface. Its atoms stay near their places in the lowest arrangement found in which all touch the slab, and none of the slab's moves by over about 1.8 Å. Each energy is taken against that layer alone. Whatever the equation names is added to the whole layer. Whether such a layer would form, or last at a process's temperature, isn't tested here.", "the_layer_alone_in_rev-vdW-DF2": {"copies_by_their_bonds": {"Si to 1 Ru and 1 Si": 10, "Si to 2 Ru and 1 Si": 4}, "contacts_of_bonding_length_between_copies": {"Si–Si": 22}}, "known_errors": ["Against 9 binding energies of H, O and small molecules on Ru, Rh and Ir, derived from measurements, the mean absolute error was 0.33 eV (29% of the mean size) in rev-vdW-DF2, 0.49 (43%) in r²SCAN+rVV10, 0.33 (29%) in optB88-vdW and 0.29 (25%) in RPBE. In rev-vdW-DF2, all of them were too strong. RPBE's error is mostly that of NH₃ and two alkanes, which it binds too weakly or not at all. In rev-vdW-DF2, 7 differences between them of over 0.2 eV (0.61 on average) were 25% off, and 100% had the right sign. So rev-vdW-DF2 missed our pass mark (0.2 eV and 25%, with differences under 50% off and 85% right in sign). Trends between faces are barely tested. No measured case had a halogen, a precursor or a large ligand, or was on Mo or a compound.", "In all 26 whole reactions that were checked against tabulated enthalpies (of metal halides, carbonyls and RuO₄), all four methods put the way from the gaseous precursor to the film too far uphill, by a mean 1.6 to 1.9 eV a molecule (47% to 57% of the mean size). Their spread doesn't show this error, and how it's shared among the steps is unknown.", "That check is of clean faces. Among spectators only two values were checked, water's binding among O on Ru and CO's barrier to burning among O on Rh (with 0.44 of a layer, against the measured 0.5), and the mean absolute error was 0.18 eV (20% of the mean size) in rev-vdW-DF2, 0.33 (37%) in r²SCAN+rVV10, 0.18 (21%) in optB88-vdW and 0.27 (30%) in RPBE. These are too few for a pass.", "A lower arrangement may exist. A fragment that is no step's reactant has seldom had such a start.", "Of 161 random states and tops on covered faces, a search twice as long from another seed found one lower by over 0.1 eV for 29 (18%), by 1.12 eV at most, and only a higher one for 25. It found one for 1 of the 2 that had none.", "In 14 random cases with no spin in the narrower cells, VASP's r²SCAN+rVV10 gave the saddles' heights over their two ends within 0.008 eV of this program's on average (1.0% of their mean size), and 0.04 eV at worst."], "search": "The learned potential PET-MAD relaxed 112 starts, and then 96 changes to the lowest. The starts brought the free molecule down onto the layer, and as that could bond its centre to the surface, 72 more were docked. Another learned potential relaxed the lowest again, with more starts. DFT relaxed 5 of the proposed structures.", "reaction": "Ru(CO)4(g) → Ru(CO)4*", "its_energy_eV": {"covered": {"rev-vdW-DF2": -2.13, "r²SCAN+rVV10": -2.42, "optB88-vdW": -2.18, "RPBE": -0.81, "range": "1.61 eV, 85% of their mean size (0.29 eV without RPBE)", "signs": "agree"}, "clean": {"rev-vdW-DF2": -3.34, "r²SCAN+rVV10": -3.69, "optB88-vdW": -3.24, "RPBE": -1.85}}, "rise_from_the_clean_face_eV": {"rev-vdW-DF2": 1.21, "r²SCAN+rVV10": 1.28, "optB88-vdW": 1.06, "RPBE": 1.04, "range": "0.24 eV, 21% of their mean size (0.22 eV without RPBE)", "signs": "agree"}, "in_rev-vdW-DF2": {"bonded": "Ru to 2 Si; C to 1 Si", "bonded_on_the_clean_face": "Ru to 2 Ru and 2 Si; C to 1 Ru (×2)", "bonds_to_the_slab_Å": {"Ru1–Si(l)": [2.44, 2.53], "C8–Si(l)": [2.08]}, "own_bonds_Å": {"Ru1–C2": 1.95, "C2–O3": 1.15, "Ru1–C4": 1.94, "C4–O5": 1.15, "Ru1–C6": 1.93, "C6–O7": 1.15, "Ru1–C8": 2.14, "C8–O9": 1.2}, "bader_charge_e": -0.71, "bader_charges_e": {"Ru1": 0.47, "C2": 0.94, "O3": -1.11, "C4": 0.92, "O5": -1.13, "C6": 0.96, "O7": -1.1, "C8": 0.45, "O9": -1.1}, "work_function_eV": {"the_layer_alone": 4.31, "with_it": 4.93}, "wavenumbers_cm-1": "34 39 51 60 62 77 92 96 114 162 221 300 362 391 406 420 423 438 462 476 528 535 570 1689 1969 1984 2038", "structure_Å": "Ru1 0.00 0.00 4.39; C2 1.49 -0.85 5.30; O3 2.39 -1.39 5.78; C4 0.50 1.83 4.80; O5 0.74 2.89 5.17; C6 -1.41 0.09 5.70; O7 -2.28 0.15 6.45; C8 -0.83 -1.93 4.01; O9 -1.29 -2.74 4.76; Si(l) -1.43 0.43 2.45; Si(l) 1.20 0.15 2.17; Si(l) -0.76 -2.43 1.98"}, "doubts": ["Some of these results are doubtful; see the notes after them."], "notes_on_the_results": {"doubts": ["In rev-vdW-DF2 1 of 5 starts of Ru(CO)4* didn't stay as they were. The lowest of those moved an atom of the surface by 1.7 Å, 0.19 eV above the given state.", "On PET-MAD 27 of 112 starts of Ru(CO)4* on the clean face broke up, so it may split as it lands. Its state is only the lowest that stayed whole."]}, "run_times": ["a search for a fragment's layers with the learned potential PET-MAD (84 atoms): 1,604 s on 16 vCPUs (AMD EPYC).", "anneals by molecular dynamics, and relaxations with a learned potential, and not DFT (78 atoms): 102 s on one shared H100.", "relaxations with a learned potential, and not DFT, 2 runs (78 to 87 atoms): 2 to 49 s each on one shared H100.", "rev-vdW-DF2 relaxation of a slab in our DFT code, 10 runs (78 to 87 atoms): 47 to 435 s each on 16 vCPUs (AMD EPYC, Intel Xeon).", "rev-vdW-DF2 single point on a slab in our DFT code, with a search for lower electronic states, 5 runs (78 to 87 atoms): 32 to 576 s each on 16 vCPUs (AMD EPYC, Intel Xeon).", "a search for a fragment's poses with the learned potential PET-MAD (87 atoms): 2,724 s on 16 vCPUs (Intel Xeon).", "r²SCAN+rVV10 single point on a slab in our DFT code, with a search for lower electronic states, 2 runs (78 to 87 atoms): 114 to 231 s each on 16 vCPUs (AMD EPYC, Intel Xeon).", "optB88-vdW single point on a slab in our DFT code, with a search for lower electronic states, 2 runs (78 to 87 atoms): 37 to 61 s each on 16 vCPUs (AMD EPYC, Intel Xeon).", "RPBE single point on a slab in our DFT code, with a search for lower electronic states, 2 runs (78 to 87 atoms): 26 to 28 s each on 16 vCPUs (AMD EPYC).", "rev-vdW-DF2 force constants of an adsorbate by finite differences in our DFT code, 2 runs (87 atoms): 253 to 760 s each on 16 vCPUs (AMD EPYC, Intel Xeon)."]}